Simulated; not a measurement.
{"formula": "CaF2", "space_group": "Fm-3m", "property": "the optical frequencies, with the atoms that move in each", "method": {"name": "lattice dynamics at Γ, starting from the crystal as relaxed in BLYP", "program": "our DFT code", "run_in": "BLYP", "as_run": ["Our DFT code calculated the vibrations at Γ by perturbation theory in BLYP, for the relaxed crystal."], "in_general": "The harmonic frequencies at the zone centre of the primitive cell are calculated in the ground state's own method and magnetic order, for a metal or an insulator. They leave out the longitudinal shift, anharmonicity and the rest of the zone, so they can't show that a crystal is stable. Against 15 or more crystals' measurements, r²SCAN's and HSE06's highest frequency was typically 2 or 3% off, more if soft. Our DFT code gives the force constants, or VASP the forces on displaced atoms, from which our own scripts take them. The scripts impose the crystal's symmetry and the acoustic sum rule, and find the modes."}, "notes": ["Our DFT code calculated the vibrations at Γ by perturbation theory in BLYP, for the relaxed crystal."], "structure": {"cell": {"a": 5.55}, "sites": [["Ca", "4a", 0, 0, 0], ["F", "8c", 0.25, 0.25, 0.25]], "relaxed_in": "BLYP", "starting_structure": "a measured one from the Crystallography Open Database"}, "values": {"lowest_optical_vibration_at_Γ_in_cm⁻¹": 224, "highest_vibration_at_Γ_without_the_longitudinal_shift_in_cm⁻¹": 303}, "notes_on_the_results": {"notes": ["Optical vibrations at Γ in cm⁻¹, each with the element that has the largest share of its kinetic energy: 224 (×3, 51% F), 303 (×3, 100% F). In a polar crystal these are the transverse frequencies.", "Each element's frequency in cm⁻¹, if one of its atoms moved in every primitive cell, all in step, with the other atoms held, as a root mean square over sites and directions: Ca 156 and F 242. That leaves out the forces between an atom and its own copies, the nearest 3.9 Å away, so an atom that moved alone could be far faster. The root mean square of all the frequencies at Γ, with the three acoustic ones as zero, is 218 cm⁻¹."]}, "run_times": {"this_calculation": ["Our DFT code, BLYP DFPT Γ-point phonons with their ground state (3 atoms, 6×6×6 k-mesh): 11 s on 4 vCPUs (Intel Xeon)."]}}